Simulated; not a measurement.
{"film": "ZrAl3", "face": "D0₂₃-ZrAl₃(110)", "precursor": "ZrCl4", "co_reactants": ["Al(CH3)3", "H2"], "about": "A calculated cycle of thermal atomic layer deposition (ALD), in growth on one face of the film itself, so it says nothing of nucleation on another material. Its values are calculated, and use a measurement only where they say so. The precursor and the process may never have been tried, and volatility wasn't calculated. * marks an adsorbed species, (g) a gas and (s) a solid. Formulas show which atoms are joined, and no multiple bonds.", "caveat": "In rev-vdW-DF2's tests of this slab with Cl, CO and an adatom, a finer k-mesh than the energies' moved an energy of adsorption by up to 0.03 eV (1.9%), a wider cell (where the site was the same) by 0.01 eV (0.7%), and more held layers by 0.05 eV (3.6%), where the percentages are of those energies' mean size. The film is taken to be this form of the crystal, though it may grow in another, or be amorphous.", "series": ["Thermal ALD on D0₂₃-ZrAl₃(110) with Al(CH3)3 and then H2, in which the metal's precursor changes", "Thermal ALD on D0₂₃-ZrAl₃(110) from ZrCl4, in which the co-reactant changes", "Thermal ALD from ZrCl4 and Al(CH3)3 and then H2, in which the film or its face changes"], "conditions": "Single Al(CH3)3 units are in equilibrium with larger molecules, which are taken to land as such units with no barrier.", "method": {"slab": "The slab was cut from the crystal at rev-vdW-DF2's lattice (a = 4.007, c = 17.296 Å), and is 8.6 Å thick, with its lowest 57% of atoms held and Al outermost. In rev-vdW-DF2 it had the lowest surface energy of 26 endings of 5 low-index faces that aren't polar, each in its smallest cell, at chemical potentials midway between those of the film's equilibria with its two neighbouring solids.", "dft": "Plane-wave PAW DFT in our DFT code. Each adsorbed fragment and each step was calculated alone on a slab about 11 to 14 Å wide. Learned potentials proposed poses and paths, and rev-vdW-DF2 gave the structures and the adsorbates' harmonic vibrations. r²SCAN+rVV10, optB88-vdW and RPBE are single points on those. optB88-vdW is close kin to rev-vdW-DF2, so their agreement shows little. RPBE has no dispersion, and can leave a molecule unbound on those structures, which acts as a false barrier to its landing, so its kinetics means little for bulky precursors.", "network": "The steps were listed by rule: the loss of each ligand, the scissions of small fragments, chosen transfers of H and of ligands, and the ways to volatile products. A step outside that list may be faster. A metal complex or silane that any of our cycles doses is taken only in the pose in which it lands, even where a step makes it on the face. Some have a form that is lower by 0.2 to about 2 eV, so such a step can be far too slow. No step here joins C* to C2*, which can matter. The co-reactant by itself runs on all this cycle's steps, which depend on the precursor's ligands, so its own deposit, and whether growth counts as self-limited, can differ greatly between cycles on one face.", "rates": "Harmonic transition-state theory, on the adsorbates' own modes less a saddle's lowest, with those under 50 cm⁻¹ raised to that, and ideal gases with their full entropy. There's no tunnelling, and equivalent paths count once. Diffusion and a molecule's landing in its adsorbed state are assumed to have no barrier. An atom joins or leaves a solid, with no barrier, as a bare adatom. On a flat face a lone one usually lies well above the solid, so the last ligand may leave more easily at a real step or island. A metal atom can also do so with one of the face's O, as at a kink, and in a further run with one halogen. Either can give etching, which may or may not be real. Where DFT's layers of a compound film's own elements, or of Al or Zn, gather into islands, atoms also pass straight between those and the solids, which can speed etching as well as growth, though a step's values are a lone adatom's. Other atoms first have to leave theirs.", "simulation": "Our own mean-field rate equations, with 15 sites a nm² and nothing fitted to measurements, ran from the clean face for up to 100 cycles. Residues can go on building up for thousands, so even a growth that isn't marked as still changing may later fall, or stop. By-products never return, one with a metal, Si or B but no C or H leaves no faster than its vapour pressure in that functional allows (where it isn't also a reactant, and the calculated solids and 100 Pa of O2 can make it up; RPBE's is often many powers of ten above the others', and can give false etching), and the face keeps its structure. In a cycle, residues stay on top and block the face, and a solid that their chemical potentials favour is only noted. The precursor was also run by itself, on the steps that all its cycles on this face share, and once more with its metal's carbides, nitrides, oxides and phosphides free to grow and one atomic layer of the film within reach. Any carbon of its own can also become graphite, with no barrier, in a third such run, and in no other. In those three its own O, and its N except on a nitride, are crowded as its other fragments are. No other solid has a surface of its own, so the model can miss the growth of an oxide that ends a real window. The cycles ended sooner only where they repeated exactly, or were very slow to integrate. Any others are marked as still changing if their deposit varied by over 5% plus 0.005 atoms a nm² in the last 30, unless they swing. A swing's mean can depend on the time steps. The metal and each calculated compound of the film's two elements can grow, with no barrier to nucleation or to mixing, though a bare metal atom reaches a compound only through its pure solid, and one atomic layer of the earlier film can react in each cycle, or in the whole of a reactant's run by itself. Many windows rest on that depth. Bare foreign adatoms that are under 1e-20 a site name no solid, unless the face also holds islands of them, or bare carbon chains.", "crowding": "A fragment's binding weakens as in DFT's layers of it, or of one with the same two or more atoms other than H, and steeply beyond the densest, which a small cell can make too sharp for a large ligand. Any other, and NH3, is raised by the layer's spreading pressure times its van der Waals footprint, and if it's volatile by at most its binding. Any attraction in DFT's layers is left out, unless single atoms gather into islands. A gas with a calculated vapour pressure counts as volatile above 1e-4 Pa, a sharp switch that can itself start or stop the growth. Only this cycle's own layers lend their curves, so another cycle on this face may crowd the same fragment differently. A molecule that may lie on top of the layer takes almost no room, so one that evaporates slowly can pile up past a layer. A metal complex's saddle is raised as its reactants are, and any other by the mean of its two sides. There are no hydrogen bonds between unlike species, so NH3 and H2O are hindered too much. In 5678 of our rev-vdW-DF2 calculations of a fragment or a saddle in a layer of another, made after this rule was chosen, the mean rise was 0.52 eV, and 0.80 eV by this rule, whose mean error was 0.50 eV (77% of the rises' mean size). 40% of those layers were of O, CO, Cl or F, and 75% on pure metals. A full layer can jam, since a step's products need their whole size in it, which can give a false lack of growth. Growth can be very sensitive to those sizes: making one residue 7% smaller cut one cycle's a hundredfold, and giving fragments that differ only in H their own sizes, in place of one, moved some onsets by over 200 K, in several functionals alike. The model also assumes that H crowds only H, that bare metal atoms crowd only each other, that a co-reactant's own O, N, halogen, Si, B, Al or Zn species crowd only each other (but for O beside a halide or oxide precursor), and that all the rest crowd each other. In DFT's layers those groups do crowd each other. The assumption stands in for a real layer's defects and for reactions on top of it, so the groups' amounts can add up to more than a real face holds. One further run has a single group."}, "checks_against_measurements": ["This model missed our pass mark against published processes (70% of each outcome right, and temperatures within 50 K, better than guessing their median and 75% in order). So did an earlier version, whose cases guided its changes. It ran at its own doses, on flat faces, and is fitted to no case, but wasn't built blind to any. Growth counted, self-limited or not, at any temperature that the paper tried, unless one foreign solid stayed favoured. The figures are rev-vdW-DF2's. Its new cases are too few for a pass. Of 6 processes that grew the metal, it grew it in 3, but all of those are just old cases with one more dose. In 6 that grew an oxide or a nitride, it grew no metal, but nothing else either. For 7 precursors, its temperatures of decomposition were a mean 219 K from the published ones (42% of the absolute temperature; +162 K with its sign), or 120 K (23%; +40 K) if their carbon can become graphite, against 85 K for guessing their median. Many of the published ones are only upper bounds, and one is disputed. On the old cases, which are no test of the changes, it grew the metal in 19 of the 24 that did (RPBE in 4, and rev-vdW-DF2 in 2 if every adsorbate crowds every other), and wrongly in 3 of the 11 that didn't. It was off by 78 K (16%; +58 K) in 18 lowest reported temperatures of growth, against 47 K for guessing, and by 267 K (50%; +255 K) in 8 of decomposition, or 126 K (24%; +37 K) with graphite, against 86 K. Temperatures outside 50 to 650 °C count as those ends, and without graphite 9 of the 15 precursors didn't decompose below 650 °C. Most of the processes that grew the metal burn the ligands of Ru, Rh or Ir, and none confirms the model's growth from a chloride, or of a silicide or an aluminide.", "The model also missed our pass mark on published processes for Co, Cu, Ni, Pt, W and four nitrides, with no silicide or aluminide among them. They were listed beforehand, but the model was then changed after runs on closely related cycles, and a few weren't calculated. In rev-vdW-DF2 it grew the metal in 13 of 15 that did (7 if every adsorbate crowds every other, and 4 in RPBE), though two of those were only a Cu precursor's own decomposition. The count stayed at 13 until more of nitrogen's steps were added, which made it 14, but that came after these results had been seen, so the gain is no test. It grew the metal in just 2 of 12 more that had been set aside as poorer tests. It grew a conducting nitride in 2 of 10 that did, and only from 450 °C. Of 28 that gave an oxide, another nitride or nothing, it wrongly grew the conductor in 11 (4 with that crowding), and nothing in 14. With O₂ or O₃ as the only co-reactant, all 12 processes of Co, Cu, Ni and W really gave oxides, but it gave the metal in 7. It was off by a mean 122 K (23% of the absolute temperature; +89 K with its sign) in 11 lowest reported temperatures of growth, most of all on the nitrides, against 79 K for guessing their median. In 11 temperatures of decomposition, many only bounds and none on Cu or Ni, it was off by 264 K (51%; +264 K), or 135 K (26%; +84 K) with graphite, against 66 K. Those figures count as 650 °C the 2 that didn't grow below that, and the 7 that didn't decompose (1 with graphite).", "Against the tabulated enthalpies of 26 whole reactions of 12 precursors (halides, carbonyls and RuO₄), for each molecule of precursor, the mean absolute error was 1.57 eV (47% of the mean size) in rev-vdW-DF2, 1.59 (47%) in r²SCAN+rVV10, 1.94 (57%) in optB88-vdW and 1.76 (52%) in RPBE. Every one was too far uphill in every method, so the methods' spread doesn't show this error. VASP repeated three of them in all but RPBE, and was a further 0.05 to 0.36 eV uphill (2% to 13% of the error). In rev-vdW-DF2, 93 differences between them of over 0.3 eV (5.1 on average) were 15% off, and 95% had the right sign. So rev-vdW-DF2 missed our pass mark (0.5 eV and 15%). For 3 that burn two precursors' ligands, the mean absolute error was 5.53 eV (8.9% of the mean size) in rev-vdW-DF2, 4.46 (7.1%) in r²SCAN+rVV10, 5.67 (9.1%) in optB88-vdW and 4.88 (7.8%) in RPBE. So rev-vdW-DF2 missed our pass mark (the same).", "Against 15 barriers of small molecules on Ru, Rh, Ir and NiAl, derived from measurements (three are those of functionals that match molecular beams, one of them RPBE), the mean absolute error was 0.41 eV (46% of the mean size) in rev-vdW-DF2, 0.50 (55%) in r²SCAN+rVV10, 0.35 (39%) in optB88-vdW and 0.16 (18%) in RPBE. On average rev-vdW-DF2 put the 7 from the gas 0.56 eV (77%) too low, the 5 splittings on the surface 0.29 eV (31%) too low and the 3 recombinations 0.28 eV (22%) too high. In rev-vdW-DF2, 29 differences between them of over 0.2 eV (0.87 on average) were 58% off, and 86% had the right sign. So rev-vdW-DF2 missed our pass mark (0.2 eV and 25%, with differences under 50% off and 85% right in sign). RPBE met it. Trends between faces are barely tested. No measured case had a halogen, a precursor or a large ligand, or was on Mo or a silicide.", "Against 9 binding energies of H, O and small molecules on Ru, Rh and Ir, derived from measurements, the mean absolute error was 0.33 eV (29% of the mean size) in rev-vdW-DF2, 0.49 (43%) in r²SCAN+rVV10, 0.33 (29%) in optB88-vdW and 0.29 (25%) in RPBE. In rev-vdW-DF2, all of them were too strong. RPBE's error is mostly that of NH₃ and two alkanes, which it binds too weakly or not at all. So rev-vdW-DF2 missed our pass mark (0.2 eV and 25%, with differences under 50% off and 85% right in sign). Trends between faces are barely tested. No measured case had a halogen, a precursor or a large ligand, or was on Mo or a compound."], "this_network": {"fragments": 47, "steps": {"with a saddle": 70, "with no saddle on their lowest proposed path": 2, "with an estimated top": 2, "dropped, since a fragment of theirs falls apart by itself": 1}, "layers": 11}, "how_steps_are_given": "All are for the bare face, and count from reactants that lie apart, so crowding changes them. A rate is the constant times each reactant's coverage, and a landing's is for one site at its dose's pressure. The lists of fastest steps rank only scissions, chosen transfers and desorption, and not additions or most other reverse steps, which may be faster.", "cycle": {"simulation": "rev-vdW-DF2's at 350 °C", "outcome": "self-limited growth, with solid C favoured", "its last cycle's balance for each Zr atom, to two figures, without traces but with side reactions, which an endless supply of gas can make huge": "ZrCl4(g) + 130 Al(CH3)3(g) → 0.99 ZrAl3(s) + 1.4 Al(CH3)2Cl(g) + 130 AlH(CH3)2(g) + 0.81 AlCl3(g) + 0.22 AlCl(g) + 1.1 C2H4(g) + 66 C2H2(g) + 70 H2(g) + 5.9 CH3(g) + 0.75 CH4(g)", "route": "One closed route along that cycle's net flows, for one unit of ZrAl3. Others run beside it, so its net reaction needn't be the balance. By rev-vdW-DF2's free energies, about 1e-4 Pa of each by-product would stop it, and the model lets none build up. On balance this route takes up no H2.", "net": {"reaction": "ZrCl4(g) + 13/3 Al(CH3)3(g) → ZrAl3(s) + 4/3 AlCl3(g) + 13 CH3(g)", "electronic energy, and free energy at 200, 300 and 400 °C with each gas at 1 bar, in eV": {"rev-vdW-DF2": [22.79, 16.19, 15.04, 13.91], "r²SCAN+rVV10": [20.57, 13.97, 12.82, 11.69], "optB88-vdW": [22.88, 16.28, 15.13, 14.0], "RPBE": [21.44, 14.84, 13.69, 12.56]}}, "doses": [{"dose": "ZrCl4", "sum": "10/3 ZrAl3(s) + ZrCl4(g) → 13/3 ZrAl2(s) + 4/3 AlCl3(g)", "steps": [{"step": "ZrCl4(g) → ZrCl4*", "rev-vdW-DF2": [-2.44, 0.0, 3.7, 3.7, 3.6], "r²SCAN+rVV10": [-2.6, 0.0, 3.7, 3.7, 3.6], "optB88-vdW": [-2.44, 0.0, 3.7, 3.7, 3.6], "RPBE": [-1.11, 0.0, 3.7, 3.7, 3.6]}, {"step": "ZrCl4* → ZrCl3* + Cl*", "rev-vdW-DF2": [0.47, 0.97, 3.2, 5.0, 6.2], "r²SCAN+rVV10": [0.55, 1.13, 1.5, 3.6, 5.1], "optB88-vdW": [0.49, 0.95, 3.4, 5.1, 6.4], "RPBE": [0.35, 0.81, 4.9, 6.4, 7.5], "bonds_at_the_saddle": "Zr–Cl 5.70 Å", "log10_prefactor": 13.5}, {"step": "ZrCl3* → ZrCl2* + Cl*", "rev-vdW-DF2": [-0.16, 0.39, 8.4, 9.1, 9.6], "r²SCAN+rVV10": [-0.21, 0.43, 8.0, 8.8, 9.3], "optB88-vdW": [-0.16, 0.39, 8.4, 9.2, 9.7], "RPBE": [-0.35, 0.36, 8.7, 9.4, 9.8], "bonds_at_the_saddle": "Zr–Cl 3.37 Å", "log10_prefactor": 12.5}, {"step": "ZrCl2* → ZrCl* + Cl*", "rev-vdW-DF2": [0.1, 0.7, 5.1, 6.4, 7.3], "r²SCAN+rVV10": [0.11, 0.77, 4.4, 5.8, 6.8], "optB88-vdW": [0.1, 0.69, 5.2, 6.5, 7.4], "RPBE": [0.0, 0.65, 5.7, 6.9, 7.7], "bonds_at_the_saddle": "Zr–Cl 3.36 Å", "log10_prefactor": 12.6}, {"step": "ZrCl* → Zr* + Cl*", "rev-vdW-DF2": [0.76, 1.24, -0.8, 1.5, 3.1], "r²SCAN+rVV10": [0.78, 1.34, -1.9, 0.6, 2.3], "optB88-vdW": [0.79, 1.25, -0.9, 1.4, 3.0], "RPBE": [0.86, 1.34, -1.9, 0.6, 2.4], "bonds_at_the_saddle": "Zr–Cl 3.53 Å", "log10_prefactor": 12.4}, {"step": "Zr* → Zr(s)", "reaction_energy_eV": {"rev-vdW-DF2": -0.55, "r²SCAN+rVV10": -0.43, "optB88-vdW": -0.56, "RPBE": -0.34}}, {"step": "ZrAl3(s) → ZrAl2(s) + Al*", "times": "10/3", "reaction_energy_eV": {"rev-vdW-DF2": 0.38, "r²SCAN+rVV10": 0.33, "optB88-vdW": 0.37, "RPBE": 0.32}}, {"step": "1/2 Zr(s) + Al* → 1/2 ZrAl2(s)", "times": "2", "reaction_energy_eV": {"rev-vdW-DF2": -0.83, "r²SCAN+rVV10": -0.98, "optB88-vdW": -0.8, "RPBE": -0.8}}, {"step": "Al* + Cl* → AlCl*", "times": "4/3", "rev-vdW-DF2": [0.34, 0.62, 6.2, 7.3, 8.1], "r²SCAN+rVV10": [0.29, 0.7, 5.2, 6.5, 7.5], "optB88-vdW": [0.33, 0.59, 6.4, 7.5, 8.3], "RPBE": [0.24, 0.61, 6.2, 7.4, 8.2], "bonds_at_the_saddle": "Al–Cl 2.81 Å", "log10_prefactor": 12.7}, {"step": "AlCl* + Cl* → AlCl2*", "times": "4/3", "rev-vdW-DF2": [-0.1, 0.17, 10.8, 11.2, 11.4], "r²SCAN+rVV10": [-0.02, 0.27, 9.8, 10.3, 10.6], "optB88-vdW": [-0.12, 0.15, 11.0, 11.3, 11.5], "RPBE": [-0.02, 0.21, 10.3, 10.8, 11.0], "bonds_at_the_saddle": "Al–Cl 3.08 Å", "log10_prefactor": 12.6}, {"step": "AlCl2* + Cl* → AlCl3*", "times": "4/3", "rev-vdW-DF2": [0.02, 0.16, 10.7, 11.0, 11.2], "r²SCAN+rVV10": [-0.03, 0.16, 10.6, 10.9, 11.1], "optB88-vdW": [-0.02, 0.15, 10.8, 11.1, 11.3], "RPBE": [0.08, 0.23, 9.9, 10.3, 10.6], "bonds_at_the_saddle": "Al–Cl 2.97 Å", "log10_prefactor": 12.4}, {"step": "AlCl3* → AlCl3(g)", "times": "4/3", "rev-vdW-DF2": [2.21, 2.21, -6.4, -2.5, 0.3], "r²SCAN+rVV10": [2.31, 2.31, -7.4, -3.3, -0.4], "optB88-vdW": [2.2, 2.2, -6.2, -2.3, 0.4], "RPBE": [1.38, 1.38, 2.5, 4.9, 6.5], "log10_prefactor": 17.0}]}, {"dose": "Al(CH3)3", "sum": "13/3 ZrAl2(s) + 13/3 Al(CH3)3(g) → 13/3 ZrAl3(s) + 13 CH3(g)", "steps": [{"step": "Al(CH3)3(g) → Al(CH3)3*", "times": "13/3", "rev-vdW-DF2": [-1.23, 0.0, 5.0, 4.9, 4.9], "r²SCAN+rVV10": [-1.44, 0.0, 5.0, 4.9, 4.9], "optB88-vdW": [-1.17, 0.0, 5.0, 4.9, 4.9], "RPBE": [-0.35, 0.0, 2.8, 2.4, 2.1]}, {"step": "Al(CH3)3* → Al(CH3)2* + CH3*, with no saddle by assumption", "times": "13/3", "note": "Many starts of Al(CH3)3* fell apart as they relaxed on the learned potential PET-MAD, so the simulation lets it split and rejoin with no saddle, beside any path that has one. DFT didn't test that.", "reaction_energy_eV": {"rev-vdW-DF2": 0.03, "r²SCAN+rVV10": 0.13, "optB88-vdW": 0.02, "RPBE": -0.11}}, {"step": "Al(CH3)2* → Al(CH3)* + CH3*", "times": "13/3", "rev-vdW-DF2": [-0.11, 0.01, 12.6, 12.7, 12.7], "r²SCAN+rVV10": [-0.11, 0.04, 12.3, 12.4, 12.4], "optB88-vdW": [-0.12, 0.0, 12.7, 12.7, 12.7], "RPBE": [-0.23, 0.0, 12.7, 12.7, 12.7], "bonds_at_the_saddle": "Al–C 2.52 Å", "log10_prefactor": 12.7}, {"step": "Al(CH3)* → Al* + CH3*", "times": "13/3", "rev-vdW-DF2": [0.13, 0.81, 3.8, 5.2, 6.2], "r²SCAN+rVV10": [0.23, 0.9, 2.8, 4.4, 5.5], "optB88-vdW": [0.11, 0.82, 3.6, 5.1, 6.1], "RPBE": [0.17, 0.91, 2.7, 4.3, 5.5], "bonds_at_the_saddle": "Al–C 2.36 Å", "log10_prefactor": 12.3}, {"step": "ZrAl2(s) + Al* → ZrAl3(s)", "times": "13/3", "reaction_energy_eV": {"rev-vdW-DF2": -0.38, "r²SCAN+rVV10": -0.33, "optB88-vdW": -0.37, "RPBE": -0.32}}, {"step": "CH3* → CH3(g)", "times": "13", "rev-vdW-DF2": [2.19, 2.19, -6.6, -2.8, -0.2], "r²SCAN+rVV10": [2.03, 2.03, -5.0, -1.5, 1.0], "optB88-vdW": [2.19, 2.19, -6.7, -2.8, -0.2], "RPBE": [1.84, 1.84, -3.0, 0.2, 2.4], "log10_prefactor": 16.4}]}]}, "competing_reactions": {"fastest_steps_of_each_reactant_and_ligand": {"ZrCl4*": [{"step": "ZrCl4* + Al(CH3)2* → Al(CH3)2Cl* + ZrCl3*", "rev-vdW-DF2": [0.45, 0.84, 3.7, 5.3, 6.4], "r²SCAN+rVV10": [0.51, 0.95, 2.6, 4.3, 5.6], "optB88-vdW": [0.44, 0.82, 4.0, 5.5, 6.5], "RPBE": [0.41, 0.94, 2.6, 4.4, 5.6], "bonds_at_the_saddle": "Zr–Cl 3.25 Å, Al–Cl 2.73 Å", "log10_prefactor": 12.7}, {"step": "ZrCl4* → ZrCl3* + Cl*", "values": "as above"}, {"step": "ZrCl4* + Al* → ZrCl3* + AlCl*", "note": "Its top is the highest of several saddles.", "rev-vdW-DF2": [0.82, 1.06, 1.4, 3.3, 4.7], "r²SCAN+rVV10": [0.84, 1.14, 0.4, 2.6, 4.1], "optB88-vdW": [0.82, 1.05, 1.5, 3.4, 4.8], "RPBE": [0.59, 0.99, 2.1, 3.9, 5.2], "bonds_at_the_saddle": "Zr–Cl 3.28 Å, Cl–Al 2.17 Å", "log10_prefactor": 12.6}, {"step": "ZrCl4* → ZrCl4(g)", "rev-vdW-DF2": [2.44, 2.44, -7.7, -3.3, -0.3], "r²SCAN+rVV10": [2.6, 2.6, -9.4, -4.8, -1.6], "optB88-vdW": [2.44, 2.44, -7.7, -3.3, -0.3], "RPBE": [1.11, 1.11, 6.5, 8.4, 9.7], "log10_prefactor": 18.1}], "Al(CH3)3*": [{"step": "Al(CH3)3* → Al(CH3)2* + CH3*", "note": "In DFT further bonds parted beyond its top.", "rev-vdW-DF2": [0.03, 0.03, 12.6, 12.6, 12.7], "r²SCAN+rVV10": [0.13, 0.13, 12.4, 12.4, 12.5], "optB88-vdW": [0.02, 0.02, 12.6, 12.6, 12.7], "RPBE": [-0.11, 0.01, 12.7, 12.7, 12.7], "bonds_at_the_saddle": "Al–C 2.56 Å", "log10_prefactor": 12.9}, {"step": "Al(CH3)3* → Al(CH3)3(g)", "rev-vdW-DF2": [1.23, 1.23, 5.9, 8.0, 9.4], "r²SCAN+rVV10": [1.44, 1.44, 3.6, 6.1, 7.8], "optB88-vdW": [1.17, 1.17, 6.4, 8.4, 9.8], "RPBE": [0.35, 0.35, 13.0, 13.1, 13.1], "log10_prefactor": 18.8}, {"step": "ZrCl4* + Al(CH3)3* → Al(CH3)3Cl* + ZrCl3*", "rev-vdW-DF2": [1.17, 1.67, -4.0, -0.9, 1.3], "r²SCAN+rVV10": [1.39, 1.91, -6.5, -3.0, -0.5], "optB88-vdW": [1.04, 1.53, -2.5, 0.4, 2.4], "RPBE": [0.76, 1.58, -3.1, -0.1, 2.0], "bonds_at_the_saddle": "Zr–Cl 4.41 Å, Al–Cl 2.51 Å", "log10_prefactor": 13.8}], "H2*": [{"step": "H2* → H2(g)", "rev-vdW-DF2": [0.06, 0.06, 11.4, 11.4, 11.3], "r²SCAN+rVV10": [0.05, 0.05, 11.5, 11.4, 11.4], "optB88-vdW": [0.07, 0.07, 11.3, 11.3, 11.2], "RPBE": [-0.01, 0.0, 12.1, 11.9, 11.8], "log10_prefactor": 11.9}, {"step": "H2* → 2 H*", "note": "Its top is the highest of several saddles.", "rev-vdW-DF2": [-0.5, 0.49, 5.4, 6.1, 6.6], "r²SCAN+rVV10": [-0.6, 0.51, 5.2, 6.0, 6.5], "optB88-vdW": [-0.48, 0.59, 4.4, 5.3, 5.9], "RPBE": [-0.38, 0.65, 3.7, 4.7, 5.4], "bonds_at_the_saddle": "H–H 1.08 Å", "log10_prefactor": 10.4}, {"step": "H2* + Cl* → HCl* + H*", "note": "Its top is the highest of several saddles.", "rev-vdW-DF2": [1.34, 1.49, -5.1, -2.6, -0.8], "r²SCAN+rVV10": [1.38, 1.57, -6.0, -3.3, -1.4], "optB88-vdW": [1.39, 1.57, -6.0, -3.3, -1.4], "RPBE": [1.29, 1.59, -6.3, -3.5, -1.6], "bonds_at_the_saddle": "H–H 1.24 Å, H–Cl 1.44 Å", "log10_prefactor": 10.5}], "CH3*": [{"step": "CH3* → CH2* + H*", "rev-vdW-DF2": [-0.19, 1.27, -0.1, 2.0, 3.5], "r²SCAN+rVV10": [-0.21, 1.28, -0.2, 1.9, 3.4], "optB88-vdW": [-0.19, 1.35, -0.9, 1.3, 2.9], "RPBE": [-0.04, 1.44, -1.8, 0.6, 2.3], "bonds_at_the_saddle": "C–H 1.62 Å", "log10_prefactor": 13.2}, {"step": "CH3* → CH3(g)", "values": "as above"}]}, "the_precursor_alone": {"gases_given_off_less_taken_up_per_nm2": {"AlCl3(g)": 1.3, "ZrCl4(g)": -1.3, "AlCl(g)": 0.34}, "left_on_each_nm2": {"Cl*": 0.81}, "one_of_its_routes": "17/9 ZrAl3(s) + ZrCl4(g) → 13/9 Zr2Al3(s) + 4/3 AlCl3(g)", "steps": [{"step": "ZrCl4(g) → ZrCl4*", "values": "as above"}, {"step": "ZrCl4* → ZrCl3* + Cl*", "values": "as above"}, {"step": "ZrCl3* → ZrCl2* + Cl*", "values": "as above"}, {"step": "ZrCl2* → ZrCl* + Cl*", "values": "as above"}, {"step": "ZrCl* → Zr* + Cl*", "values": "as above"}, {"step": "Zr* → Zr(s)", "values": "as above"}, {"step": "2/3 ZrAl3(s) → 1/3 Zr2Al3(s) + Al*", "times": "17/6", "reaction_energy_eV": {"rev-vdW-DF2": 0.47, "r²SCAN+rVV10": 0.51, "optB88-vdW": 0.44, "RPBE": 0.42}}, {"step": "2/3 Zr(s) + Al* → 1/3 Zr2Al3(s)", "times": "3/2", "reaction_energy_eV": {"rev-vdW-DF2": -0.89, "r²SCAN+rVV10": -1.02, "optB88-vdW": -0.87, "RPBE": -0.86}}, {"step": "Al* + Cl* → AlCl*", "times": "4/3", "values": "as above"}, {"step": "AlCl* + Cl* → AlCl2*", "times": "4/3", "values": "as above"}, {"step": "AlCl2* + Cl* → AlCl3*", "times": "4/3", "values": "as above"}, {"step": "AlCl3* → AlCl3(g)", "times": "4/3", "values": "as above"}]}, "by_thermodynamics": {"ZrCl4": "none", "Al(CH3)3": {"reaction": "9/13 ZrAl3(s) + Al(CH3)3(g) → 10/13 Al4C3(s) + 9/13 ZrC(s) + 9/2 H2(g)", "electronic energy, and free energy at 200, 300 and 400 °C with each gas at 1 bar, in eV": {"rev-vdW-DF2": [0.05, -2.14, -2.42, -2.72], "r²SCAN+rVV10": [0.12, -2.06, -2.35, -2.65], "optB88-vdW": [-0.24, -2.43, -2.71, -3.01], "RPBE": [1.48, -0.71, -0.99, -1.29]}}, "H2": "none"}, "decomposition_in_the_gas": {"method": "Single points in Gaussian bases in our DFT code, on PBE0-D3(BJ) structures, for the single steps that a search with the learned potential OrbMol-v2 found likeliest. Saddles have transition-state theory's rates, and bonds that break without one a ceiling, from rejoining at every collision. Surfaces, chains and routes of several steps aren't counted, and can be far faster. Against 5 measured rates of silanes' and aluminium alkyls' eliminations at high pressure, the rates were off by a mean factor of 18.1 in ωB97M-V, 19.8 in PBE0-D3(BJ) and 86.0 in r²SCAN-D4. So ωB97M-V missed our pass mark (tenfold, with differences under 50% off and 85% right in sign). No transition metal's rate was checked, nor the slowing at low pressure. These rates aren't in the simulation.", "ZrCl4": {"fastest_at_400_°C": "ZrCl4 → ZrCl3 + Cl", "log10 of a ceiling on the calculated channels' forward rate per second at 200, 300 and 400 °C": {"ωB97M-V": [-35.0, -26.0, -19.9], "PBE0-D3(BJ)": [-35.0, -26.1, -19.9], "r²SCAN-D4": [-35.9, -26.8, -20.5], "ωB97M(2)": [-35.0, -26.0, -19.9], "CCSD(T)": [-34.6, -25.7, -19.7]}}, "Al(CH3)3": {"fastest_at_400_°C": "Al(CH3)3 → Al(CH3)2 + CH3", "log10 of a ceiling on the calculated channels' forward rate per second at 200, 300 and 400 °C": {"ωB97M-V": [-21.6, -14.8, -9.9], "PBE0-D3(BJ)": [-18.9, -12.6, -8.1], "r²SCAN-D4": [-17.6, -11.4, -7.1], "ωB97M(2)": [-21.1, -14.3, -9.6], "CCSD(T)": [-20.3, -13.7, -9.0]}}, "H2": {"fastest_at_400_°C": "H2 → 2 H", "log10 of a ceiling on the calculated channels' forward rate per second at 200, 300 and 400 °C": {"ωB97M-V": [-39.8, -31.6, -25.8], "PBE0-D3(BJ)": [-38.0, -30.1, -24.5], "r²SCAN-D4": [-39.4, -31.3, -25.6], "ωB97M(2)": [-39.8, -31.6, -25.8], "CCSD(T)": [-40.2, -31.9, -26.1]}}}}, "simulated_growth": {"about": "Simulated every 25 °C. Growth is the metal's atoms a nm² in the last cycle, and counts from 0.15. That deposit may then still be changing, by tenfold or more. What one reactant deposits otherwise is named at about that share, and etching is a net loss of the metal. Such rates assume an endless supply of gas. Self-limited growth needn't be saturated, since the cycle may clear the residues that stop a reactant by itself. A window is where growth is self-limited, the metal's share of the deposit is within 9 at.% of the film's, the precursor doesn't go on depositing with its residues, and no foreign solid is named. One is named only if it's favoured at the end of every dose (in unlimited growth, of the precursor's), among the elements and the incomplete set of compounds, nearly all binary, that were calculated. The face also has to hold over one atom a nm² of each of its foreign elements, even if only in whole ligands, so a solid may be favoured within a window too. Of several, the one that gains most for each of its atoms is named, though another may be more stable. All four functionals put every checked deposition from a halide, a carbonyl or RuO4 too far uphill, by about half of its enthalpy's mean size, so a lack of growth, or etching, may be false even where they agree.", "rev-vdW-DF2": {"Zr in a cycle": [0.0083, 0, 0, 0.073, 0.34, 0.77, 2.3], "Al in a cycle": [-0.0095, 0, 0.0062, 0.15, 1.0, 2.3, 6.9], "Zr from the precursor alone": [0, 0, 0, 0, 0, 0, 0], "still_changing_in_the_last_cycle": "125 °C", "at_250_°C_where_the_cycles_give_no_growth": {"left_on_each_nm2": {"C2H2*": 4.6, "CH2*": 1.1, "C*": 0.059, "C2*": 0.056}, "most_limiting_step": "C2H2* → C2H2(g), in the dose and purge of Al(CH3)3. Its barrier on the bare face is 2.53 eV. Made ten times faster both ways, it raises the growth a few cycles later from 0.073 to 0.21, the most of 20 tried that pile up no residue."}}, "r²SCAN+rVV10": {"°C": [100, 150, 200, 250, 300, 350, 400], "Zr in a cycle": [0, 0.013, 0.012, 0.059, 0.73, 1.9, 4.8], "Al in a cycle": [0, 0.012, 0.022, 0.18, 2.2, 7.9, 57], "Zr from the precursor alone": [0, 0, 0, 0, 0, 0, 0], "atoms from Al(CH3)3 alone, in one dose after a long exposure of the clean face": [0, 0, 0, 0.02, 0.62, 6.8, 56], "where_the_film_loses_almost_only_Al,_which_can't_last": "50 °C", "at_250_°C_where_the_cycles_give_no_growth": {"left_on_each_nm2": {"C2H2*": 6.6, "Al*": 1.8, "Al(CH3)*": 0.82, "CH2*": 0.18}, "most_limiting_step": "ZrCl* → Zr* + Cl*, in the dose and purge of ZrCl4. Its barrier on the bare face is 1.34 eV. Made ten times faster both ways, it raises the growth a few cycles later from 0.059 to 0.12, the most of 19 tried that pile up no residue. It makes a bare adatom, which real growth may not need."}}, "optB88-vdW": {"°C": [100, 150, 200, 250, 300, 350, 400], "Zr in a cycle": [0.0059, 0, 0, 0.055, 0.14, 0.07, 0.4], "Al in a cycle": [-0.018, 0, -0.05, 0.046, 0.22, 0.14, 0.82], "Zr from the precursor alone": [0, 0, 0, -0.0052, 0, 0, 0], "still_changing_in_the_last_cycle": "225 °C", "where_the_film_loses_almost_only_Al,_which_can't_last": "75 and 175 to 200 °C", "earlier_cycles_that_did_grow_where_the_last_doesn't,_if_ten_or_more": {"150 °C": 21}, "at_350_°C_where_the_cycles_give_no_growth": {"left_on_each_nm2": {"C*": 8.1, "C2*": 0.35}, "most_limiting_step": "CH3* → CH3(g), in the dose and purge of Al(CH3)3. Its barrier on the bare face is 2.19 eV. Made ten times faster both ways, it raises the growth a few cycles later from 0.07 to 1.6, the most of 19 tried that pile up no residue."}}, "RPBE": {"°C": [100, 150, 200, 250, 300, 350, 400], "Zr in a cycle": [0, 0, 0.078, 0.63, 0.035, 0.44, 3.5], "Al in a cycle": [0, -0.029, 0.06, 0.52, 0.069, 1.1, 12], "Zr from the precursor alone": [0, 0, 0, 0, 0, -0.0077, "etches all within reach"], "atoms from Al(CH3)3 alone, in one dose after a long exposure of the clean face": [0, 0, -0.019, 0, 0, 0, 3.2], "still_changing_in_the_last_cycle": "125 to 200 °C", "at_200_°C_where_the_cycles_give_no_growth": {"left_on_each_nm2": {"CH2*": 5.6, "ZrCl*": 1.7}, "most_limiting_step": "None was confirmed. Making ZrCl* → Zr* + Cl* ten times faster both ways raises the growth a few cycles later from 0.067 to 0.17, the most of 14 tried that pile up no residue, but that gain fades. No other step was followed so long."}}, "rev-vdW-DF2, if every adsorbate crowds every other": {"50 to 75 °C": "no growth of ZrAl3", "100 °C": "no growth of ZrAl3, with solid ZrH2 favoured", "125 to 375 °C": "no growth of ZrAl3, with solid ZrC favoured", "400 °C": "self-limited growth, off the film's composition, with solid ZrC favoured", "425 °C": "self-limited growth, with solid ZrC favoured", "450 °C": "self-limited growth", "475 to 625 °C": "self-limited growth; a dose converts or removes nearly all of the main solid within reach, so the amounts may depend on that assumed depth", "650 °C": "the cycles deposit an excess of the co-reactant's metal, off the film's composition; a dose converts or removes nearly all of the main solid within reach, so the amounts may depend on that assumed depth; the co-reactant by itself, from the clean face, goes on depositing its own metal"}, "rev-vdW-DF2, if a metal atom can join or leave the film with one halogen, as at a kink": {"50 °C": "no growth of ZrAl3, with solid ZrC favoured", "75 °C": "self-limited growth, off the film's composition, with solid ZrC favoured", "100 to 250 °C": "no growth of ZrAl3, with solid ZrC favoured", "275 °C": "no growth of ZrAl3, with solid ZrC favoured; a dose converts or removes nearly all of the main solid within reach, so the amounts may depend on that assumed depth", "300 °C": "self-limited growth, with solid ZrC favoured; a dose converts or removes nearly all of the main solid within reach, so the amounts may depend on that assumed depth", "325 to 425 °C": "self-limited growth, with solid C favoured; a dose converts or removes nearly all of the main solid within reach, so the amounts may depend on that assumed depth", "450 to 475 °C": "self-limited growth; a dose converts or removes nearly all of the main solid within reach, so the amounts may depend on that assumed depth", "500 to 650 °C": "the cycles deposit an excess of the co-reactant's metal, off the film's composition; a dose converts or removes nearly all of the main solid within reach, so the amounts may depend on that assumed depth; the co-reactant by itself, from the clean face, goes on depositing its own metal"}}, "one_simulated_cycle": {"about": "Only the largest amounts are given.", "doses": [{"dose": "ZrCl4", "gases_given_off_less_taken_up": {"ZrCl4(g)": -0.77, "AlCl3(g)": 0.62, "H2(g)": 0.36, "C2H2(g)": 0.25, "AlCl(g)": 0.17}, "left_after_its_purge": {"C2*": 2.9, "C*": 2.1, "Cl*": 0.67, "AlCl3*": 0.091, "C2H2*": 0.064}, "change_in_solids": {"ZrAl2(s)": 1.2, "ZrAl3(s)": -0.57, "Zr2Al3(s)": 0.045}}, {"dose": "Al(CH3)3", "gases_given_off_less_taken_up": {"Al(CH3)3(g)": -100, "AlH(CH3)2(g)": 99, "H2(g)": 55, "C2H2(g)": 51, "CH3(g)": 4.5, "Al(CH3)2Cl(g)": 1.0, "CH4(g)": 0.56}, "left_after_its_purge": {"C2*": 3.2, "C*": 2.2, "Al*": 1.9, "C2H2*": 0.89, "CH2*": 0.068}, "change_in_solids": {"ZrAl3(s)": 1.3, "ZrAl2(s)": -1.2, "Zr2Al3(s)": -0.045}}, {"dose": "H2", "gases_given_off_less_taken_up": {"H2(g)": -1.6, "C2H4(g)": 0.81, "C2H2(g)": 0.23, "CH4(g)": 0.016}, "left_after_its_purge": {"C2*": 2.6, "C*": 2.1, "Al*": 1.9, "C2H2*": 0.56, "CH*": 0.11, "CH2*": 0.054}, "change_in_solids": {}}]}, "simulated_window_up_to_400_°C": {"rev-vdW-DF2": "none", "r²SCAN+rVV10": "none", "optB88-vdW": "none", "RPBE": "350 °C", "agreement": "The functionals disagree on whether there is one.", "rev-vdW-DF2, if every adsorbate crowds every other": "none", "rev-vdW-DF2, if a metal atom can join or leave the film with one halogen, as at a kink": "none", "self-limited growth, without the window's other conditions": {"rev-vdW-DF2": "275 to 400 °C", "r²SCAN+rVV10": "none", "optB88-vdW": "375 to 400 °C", "RPBE": "225 to 250 and 350 °C"}}}